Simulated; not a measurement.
{"formula": "Rb2HgZnF6", "space_group": "Fm-3m", "property": "electric field gradients and quadrupole couplings", "method": {"name": "r²SCAN", "program": "dft", "known_error": "In our tests on 74 crystals, 83 quadrupole couplings of various elements lay typically 10% from the measured ones, and within 25% four times in five, though small ones can be far off."}, "notes": ["The gradients are for atoms at rest. Vzz is the tensor's principal value of largest size.", "Spin–orbit coupling is left out, which can move the gradients at and beside Hg. In our tests it moved some heavy elements' by next to nothing, and Bi's in Bi₂Se₃ by over half.", "The remaining notes are on the crystal's structure and ground state.", "The gap of a halide in r²SCAN is typically 25 to 35% too narrow, by our tests."], "values": {"sites": {"Rb": {"Vzz_1e21_V_per_m2": 0.0}, "Hg": {"Vzz_1e21_V_per_m2": 0.0}, "Zn": {"Vzz_1e21_V_per_m2": 0.0}, "F": {"Vzz_1e21_V_per_m2": 10.6, "asymmetry": 0.0, "Vzz_axis": "along ⟨100⟩ (towards a neighbouring Zn)"}}}, "structure": {"cell": {"a": 8.624}, "sites": [["Rb", "8c", 0.25, 0.25, 0.25], ["Hg", "4a", 0, 0, 0], ["Zn", "4b", 0.5, 0.5, 0.5], ["F", "24e", 0.2655, 0, 0]], "relaxed_in": "r²SCAN", "starting_structure": "a calculated one from the Alexandria database"}, "ground_state": {"method": "r²SCAN", "program": "dft", "energy_above_hull_meV_per_atom": 0, "magnetic_order": "none"}, "notes_on_the_results": {"notes": ["Among the atoms of F, Vzz lies along 3 different directions.", "By Löwdin's projections, F's p orbital along the axis of Vzz holds 1.84 electrons, and the two across it 1.97 each on average. These counts move charge from anions to cations, so they compare only between sites with like neighbours, and to about 0.03 electron. In our tests an imbalance of under 0.2 electron followed the gradient poorly."]}, "run_times": {"this_property": ["r²SCAN single point with electric field gradients (10 atoms, 6×6×6 k-mesh): 7 s on 4 vCPUs (Intel Xeon).", "r²SCAN single point (10 atoms, 6×6×6 k-mesh): 7 s on 4 vCPUs (Intel Xeon).", "Together these used 56 vCPU-seconds."]}}